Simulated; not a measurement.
{"formula": "BaNi5", "space_group": "P6/mmm", "property": "electric field gradients and quadrupole couplings", "method": {"name": "r²SCAN", "program": "our DFT code", "known_error": "In our tests on 74 crystals, none a known magnet or with a U, 83 quadrupole couplings lay typically 10% from the measured ones, but small ones can be far off, and in four salts with nearly degenerate d orbitals Fe's Mössbauer splittings were mostly 1.6 to 3 times too large."}, "notes": ["The gradients are for atoms at rest. Vzz is the tensor's principal value of largest size. A coupling is the size of eQVzz/h, for the isotope's tabulated quadrupole moment Q (Stone, IAEA, INDC(NDS)-0833, 2021). A site's number counts its element's sites in the structure's order.", "The gradients are those of the magnetic state, whose order, uneven filling of the orbitals or slight distortion can give a site a gradient or an asymmetry that the structure's symmetry forbids. Where it makes a site's atoms differ, the largest is given. An NQR line leaves out the hyperfine field of that order, which would split it.", "The remaining notes are on the crystal's structure and ground state.", "r²SCAN can give a metal moments that are too large, or that the real one lacks, and can choose the wrong order."], "caution": "Some of these results are doubtful; see the notes after them.", "values": {"sites": {"Ba": {"Vzz_1e21_V_per_m2": 7.34, "asymmetry": 0.0, "Vzz_axis": "along c", "isotope": "137Ba", "quadrupole_coupling_size_MHz": 41.9, "highest_NQR_line_MHz": 20.9}, "Ni1": {"Vzz_1e21_V_per_m2": -1.04, "asymmetry": 0.0, "isotope": "61Ni", "quadrupole_coupling_size_MHz": 4.08, "highest_NQR_line_MHz": 2.04}, "Ni2": {"Vzz_1e21_V_per_m2": 2.58, "asymmetry": 0.44, "isotope": "61Ni", "quadrupole_coupling_size_MHz": 10.1, "highest_NQR_line_MHz": 5.21}}}, "structure": {"cell": {"a": 5.15, "c": 3.881}, "sites": [["Ba", "1a", 0, 0, 0], ["Ni", "2c", "1/3", "2/3", 0], ["Ni", "3g", 0.5, 0, 0.5]], "relaxed_in": "r²SCAN", "starting_structure": "a calculated one from the Alexandria database"}, "ground_state": {"method": "r²SCAN", "program": "our DFT code", "energy_above_hull_meV_per_atom": 132, "magnetic_order": "ferromagnetic"}, "notes_on_the_results": {"notes": ["The gradient at Ni1 and Ni2 is less sure than the known error says. In our repeats of gradients over 0.3 × 10²¹ V/m² that passed our other checks, our DFT code's and VASP's sizes differed by over a quarter at 17 of 48 sites of Ni and 12 of 44 of Ir, against 4% of all others.", "At Ni1 and Ni2, a coarser mesh of k-points may change the gradient by up to a quarter, or by 0.04 × 10²¹ V/m² where it is small."]}, "run_times": {"this_property": ["Our DFT code, r²SCAN single point with electric field gradients (6 atoms, 5,376 k-points, spin-polarised): 51 s on 16 vCPUs (Intel Xeon).", "Our DFT code, r²SCAN single point with electric field gradients (6 atoms, 2,352 k-points, spin-polarised): 2.1 min on 4 vCPUs (Intel Xeon).", "Together these used 22 vCPU-minutes."]}}